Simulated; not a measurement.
{"formula": "NaMoO(P2O7)", "space_group": "P2_12_12_1", "property": "band gap", "method": {"name": "HSE06, without phonons or spin–orbit coupling", "program": "dft", "known_error": "In our one test on a magnet of a 4d or 5d metal HSE06's gap was about 2 eV wider than the measured one, and in 44 magnetic insulators of 3d metals it missed by 0.7 eV on average."}, "notes": ["Whether the gap is direct is judged in the zone of the magnetic cell, which is twice as large as the crystal's primitive cell and folds its bands.", "Excitations within a partly filled d shell can absorb light far below this gap.", "An atomic sphere holds only a third to three quarters of a 4d or 5d ion's spin.", "The remaining notes are on the crystal's structure and ground state.", "The gap in r²SCAN+U may be too narrow, but a U on Mo or W can also open a gap in a crystal that is really a metal.", "r²SCAN+U can choose the wrong magnetic order, or give one to a crystal that really has none.", "A U can give moments to a compound with one d electron that really has none, as it does the metal SrVO₃, and VO₂, whose ions really pair."], "caution": "Some of these results are doubtful; see the notes after them.", "values": {"band_gap_eV": 3.33, "gap_type": "direct", "least_direct_gap_eV": 3.33, "sizes_of_the_largest_moments_within_atomic_spheres_μB": {"Mo": 0.42}}, "structure": {"cell": {"a": 5.195, "b": 10.506, "c": 11.381}, "sites": [["Na", "4a", 0.2111, 0.1852, 0.3795], ["Mo", "4a", 0.2726, 0.4148, 0.1419], ["P", "4a", 0.2599, 0.1366, 0.681], ["P", "4a", 0.2956, 0.0904, 0.0412], ["O", "4a", -0.0976, 0.5469, 0.5493], ["O", "4a", 0.0137, 0.6659, 0.7742], ["O", "4a", -0.0612, 0.9574, 0.5034], ["O", "4a", 0.0435, 0.8407, 0.2786], ["O", "4a", 0.1756, 0.7969, 0.07], ["O", "4a", 0.2134, 0.7709, 0.5694], ["O", "4a", 0.2646, 0.9828, 0.6618], ["O", "4a", 0.2454, 0.5581, 0.2044]], "relaxed_in": "r²SCAN+U (U = 2.7 eV on Mo)", "starting_structure": "a calculated one from the Materials Project"}, "ground_state": {"method": "r²SCAN+U", "program": "dft", "energy_above_hull_meV_per_atom": 4, "band_gap_eV": 2.79, "magnetic_order": "antiferromagnetic"}, "notes_on_the_results": {"notes": ["HSE06 can hold up moments and open a false gap in a compound of a 4d or 5d metal that is really a metal, as many ruthenates and molybdates are.", "The remaining notes are on the crystal's structure and ground state.", "The crystal's relaxation moved far from the starting structure."]}, "run_times": {"this_property": ["HSE06 single point with band energies (96 atoms, 6 k-points, bands at 3 k-points, spin-polarised): 3.5 min on 32 vCPUs (Intel Xeon)."]}}